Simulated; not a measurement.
{"material": "amorphous Sn₇₀Ga₂₅Ge₅ oxide", "family": "amorphous oxide semiconductors", "design": {"base": "Sn", "second": "Ga", "second_percent": 25, "third": "Ge", "third_percent": 5, "fourth": null, "fourth_percent": 0}, "nominal_atomic_percent": {"Ga": 8.7, "Ge": 1.74, "O": 65.22, "Sn": 24.35}, "method": "One cell of this glass, which learned potentials quenched from the melt and DFT then relaxed. One cell's values scatter about the glass's. Springs kept the hot anions from pairing. So fast a quench leaves more disorder than a real glass has, and the composition may really crystallise or unmix. VASP then calculated the cells in r²SCAN+rVV10 at one k-point, without spin. A cell counts as relaxed if no force is over 0.15 eV/Å. A learned potential proposes how the ions follow a strain or a field, and directions in which it slides are pinned. That can leave one cell's modulus a fifth too high. The moduli are Voigt's averages, an upper bound. Neighbours are counted within 1.32 times the cation's usual distance to its three nearest anions, and their means are over the cations. The mean bond length averages each kind of bond's median. The formation energy is from the elements' crystals and molecules, whose runs had their own cutoff and k-meshes, with no correction. The electrons' responses are plain r²SCAN's. ε∞ is from our DFT code, by perturbation theory on a 3×3×3 mesh, with the cells as VASP had relaxed them. The ions' part of κ is VASP's, with Born charges from a finite field at one k-point. The spectrum is VASP's, of independent electrons on a 3×3×3 mesh, with the empty bands raised by HSE06's shift. Tauc's line is fitted where α is 30,000 to 200,000 per cm, and no gap is given where it ends well below the cells' lowest transitions. The index is at 633 nm, from our DFT code's ε∞, with that spectrum's dispersion.", "check_against_measurements": {"summary": "Against measurements on dense films and bulk glasses of oxides and oxynitrides, this method's mean error, and its root-mean-square error in a change, were: density 1% low and 5% (45 cases); Young's modulus 18% low and 21% (29 cases); index 1% high and 3% (34 cases); dielectric constant κ 3% low and 37% (76 cases); Tauc gap 13% low and 23% (31 cases, and 1 with no value). Over amorphous materials of all sorts, they were 1% high and 2% for 50 bond lengths, and 1% high and 13% for 53 coordination numbers. No formation energy or thermal conductivity was compared. Those cases had ε∞ from VASP's finite field at one k-point, so the index and κ with our DFT code's ε∞ haven't been compared with measurements.", "properties": {"density": {"bar": "met", "least_change_taken_as_resolved": "12%"}, "Young's modulus": {"bar": "missed, with an error in a change of 21% (23% among films), against a bar of 11% and 64% for predicting no change", "least_change_taken_as_resolved": "26%"}, "refractive index": {"bar": "missed, with an error in a change of 4.1% among films, against a bar of 3.5% and 19% for predicting no change", "least_change_taken_as_resolved": "7%"}, "dielectric constant κ": {"bar": "missed, with an error in a change of 37% (45% among films), against a bar of 15% and 90% for predicting no change", "least_change_taken_as_resolved": "57%"}, "mean bond length": {"bar": "missed, with an error in a change of 2.7% among films, against a bar of 2% and 22% for predicting no change", "least_change_taken_as_resolved": "4%"}, "mean coordination number": {"bar": "missed, with an error in a change of 13% (15% among films), against a bar of 10% and 69% for predicting no change", "least_change_taken_as_resolved": "17%"}}}, "atoms_in_the_cell": {"Ga": 8, "Ge": 2, "O": 64, "Sn": 24}, "density_g_per_cm3": 6.196, "youngs_modulus_gpa": 127.43, "mean_coordination": 5.441, "mean_bond_length_angstrom": 2.019, "formation_energy_ev_per_atom": -1.771, "static_dielectric_constant": 12.845, "refractive_index": 2.094, "tauc_gap_ev": 2.42, "bulk_modulus_gpa": 117.097, "shear_modulus_gpa": 48.319, "electronic_dielectric_constant": 4.152, "hse06_gap_between_levels_at_gamma_ev": 2.094, "failures": [], "structure_from_the_learned_potential": {"cubic_cell_side_angstrom": 10.697, "positions_angstrom": {"Ga": [[7.993, 3.772, 1.287], [8.601, 1.831, 9.333], [4.455, 7.681, 9.958], [3.604, 7.947, 1.953], [3.469, 3.17, 6.043], [0.185, 3.355, 5.907], [3.333, 9.544, 7.346], [8.491, 9.785, 7.034]], "Ge": [[5.749, 9.109, 5.365], [3.351, 5.816, 4.382]], "O": [[1.698, 2.867, 5.028], [7.174, 7.458, 3.19], [0.578, 8.17, 7.43], [10.27, 0.963, 9.571], [3.751, 5.007, 9.718], [2.543, 1.765, 9.087], [5.817, 2.083, 3.642], [0.659, 3.707, 10.337], [8.498, 0.025, 3.822], [0.192, 2.716, 7.638], [4.577, 10.522, 8.367], [8.346, 8.943, 8.664], [4.304, 6.698, 3.198], [1.23, 5.895, 9.114], [4.989, 4.489, 6.677], [10.644, 5.032, 6.751], [1.798, 8.386, 2.47], [8.378, 2.858, 2.82], [5.62, 2.773, 8.818], [7.229, 0.643, 9.017], [10.653, 8.474, 10.479], [3.083, 3.969, 1.314], [4.656, 9.483, 10.635], [2.736, 7.28, 0.215], [9.659, 8.151, 2.385], [7.045, 2.26, 6.502], [8.446, 6.617, 6.821], [8.918, 2.547, 0.318], [5.141, 7.174, 0.931], [6.718, 10.179, 6.49], [0.563, 2.761, 2.39], [2.166, 9.772, 9.008], [6.131, 4.147, 1.002], [1.792, 5.484, 3.543], [3.786, 9.778, 2.31], [7.805, 8.4, 0.63], [3.849, 4.101, 4.304], [9.245, 6.133, 9.462], [2.454, 4.068, 7.272], [1.934, 10.621, 6.632], [9.485, 2.53, 5.027], [6.664, 4.936, 3.658], [6.759, 10.603, 1.39], [3.174, 6.542, 5.911], [7.713, 4.522, 5.822], [6.399, 5.551, 8.765], [9.635, 6.161, 4.394], [10.398, 0.377, 1.766], [3.397, 7.551, 8.359], [4.241, 1.577, 6.182], [0.369, 6.004, 1.327], [10.025, 0.179, 6.998], [3.152, 1.363, 3.025], [1.93, 0.604, 0.677], [8.542, 3.515, 8.544], [4.675, 1.541, 0.556], [6.026, 8.126, 9.069], [6.236, 7.49, 5.774], [0.715, 0.174, 4.13], [0.945, 7.872, 4.917], [4.081, 9.279, 5.731], [6.026, 9.743, 3.75], [8.181, 5.633, 1.306], [9.278, 8.754, 5.679]], "Sn": [[7.307, 3.014, 4.528], [7.6, 6.326, 4.874], [1.349, 7.946, 9.272], [10.325, 6.912, 6.192], [7.641, 7.053, 8.546], [1.828, 10.446, 2.497], [0.413, 9.691, 5.704], [2.381, 3.218, 3.151], [5.699, 1.117, 7.396], [5.127, 0.607, 2.581], [7.878, 9.291, 2.613], [1.968, 5.261, 0.221], [3.474, 0.324, 10.097], [0.275, 1.884, 0.537], [3.6, 5.591, 7.645], [9.827, 1.424, 3.391], [0.983, 0.949, 8.116], [6.751, 9.701, 10.174], [4.691, 3.413, 10.524], [6.248, 6.022, 2.045], [9.454, 7.139, 0.586], [10.4, 4.475, 8.686], [0.44, 7.001, 3.149], [6.759, 4.029, 7.563]]}}, "structure_relaxed_by_dft": {"cubic_cell_side_angstrom": 10.704, "positions_angstrom": {"Ga": [[7.994, 3.771, 1.277], [8.611, 1.826, 9.325], [4.461, 7.677, 9.963], [3.616, 7.958, 1.948], [3.471, 3.171, 6.044], [0.189, 3.361, 5.911], [3.336, 9.512, 7.362], [8.489, 9.797, 7.035]], "Ge": [[5.749, 9.107, 5.363], [3.354, 5.829, 4.387]], "O": [[1.704, 2.862, 5.028], [7.193, 7.464, 3.201], [0.575, 8.169, 7.437], [10.283, 0.953, 9.574], [3.753, 5.018, 9.722], [2.537, 1.774, 9.106], [5.833, 2.074, 3.66], [0.658, 3.713, 10.349], [8.52, 0.019, 3.837], [0.199, 2.714, 7.647], [4.571, 10.527, 8.378], [8.357, 8.957, 8.674], [4.314, 6.711, 3.204], [1.236, 5.901, 9.113], [4.99, 4.508, 6.694], [10.648, 5.041, 6.752], [1.798, 8.4, 2.461], [8.386, 2.859, 2.82], [5.626, 2.776, 8.835], [7.227, 0.638, 9.017], [10.652, 8.488, 10.49], [3.087, 3.974, 1.309], [4.65, 9.481, 10.649], [2.738, 7.28, 0.215], [9.667, 8.163, 2.386], [7.038, 2.264, 6.507], [8.458, 6.639, 6.826], [8.928, 2.545, 0.309], [5.153, 7.169, 0.93], [6.712, 10.184, 6.493], [0.57, 2.762, 2.39], [2.15, 9.785, 9.028], [6.126, 4.151, 1.006], [1.798, 5.494, 3.539], [3.801, 9.789, 2.324], [7.798, 8.396, 0.628], [3.857, 4.11, 4.305], [9.261, 6.134, 9.468], [2.443, 4.075, 7.277], [1.938, 10.61, 6.637], [9.494, 2.522, 5.037], [6.657, 4.94, 3.672], [6.775, 10.617, 1.385], [3.158, 6.547, 5.924], [7.723, 4.528, 5.836], [6.419, 5.557, 8.782], [9.645, 6.16, 4.392], [10.387, 0.379, 1.762], [3.393, 7.579, 8.353], [4.236, 1.569, 6.202], [0.372, 6.013, 1.322], [10.029, 0.183, 6.996], [3.16, 1.375, 3.025], [1.932, 0.597, 0.686], [8.55, 3.52, 8.545], [4.682, 1.541, 0.554], [6.03, 8.132, 9.065], [6.24, 7.485, 5.778], [0.721, 0.176, 4.128], [0.952, 7.887, 4.913], [4.079, 9.273, 5.732], [6.04, 9.753, 3.75], [8.184, 5.638, 1.304], [9.283, 8.761, 5.672]], "Sn": [[7.324, 3.018, 4.536], [7.612, 6.328, 4.882], [1.338, 7.954, 9.283], [10.337, 6.919, 6.186], [7.655, 7.064, 8.558], [1.843, 10.459, 2.507], [0.408, 9.702, 5.702], [2.385, 3.23, 3.151], [5.699, 1.116, 7.409], [5.138, 0.614, 2.576], [7.888, 9.302, 2.618], [1.966, 5.268, 0.22], [3.473, 0.322, 10.105], [0.273, 1.881, 0.536], [3.584, 5.598, 7.657], [9.834, 1.428, 3.389], [0.989, 0.939, 8.119], [6.75, 9.706, 10.182], [4.689, 3.417, 10.534], [6.263, 6.03, 2.057], [9.456, 7.146, 0.587], [10.41, 4.476, 8.691], [0.439, 7.013, 3.146], [6.761, 4.036, 7.573]]}}, "run_times": ["r²SCAN response to a field in our DFT code, 4 runs (98 to 103 atoms): 26 to 31 s each on one H100."]}